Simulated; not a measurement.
{"formula": "Ta2O5", "space_group": "C2/c", "property": "point defect", "of": {"defect": "Gd on Ta's site"}, "method": {"name": "r²SCAN supercell at one k-point, searched from several starting structures in PBEsol, relaxed in VASP, given its energies by single points in our DFT code, corrected for its size, and set against HSE06's band edges, with VASP's changes of energy in a larger supercell of 168 atoms, with the 4f electrons of Gd held in the core, as many as Gd³⁺ has, but only in VASP", "program": "VASP 6.6.1 for the supercells' structures, with our DFT code for their energies, our DFT code for the band edges and the permittivity, and pydefect 0.10.1 for the correction", "known_error": "This sort of defect wasn't checked systematically, but donors' levels deeper than 0.1 eV were 0.4 eV from measured ones on average, and anion vacancies' 0.6 eV; any level at which the 4f shell of Gd gains or loses an electron is missing, and so is any charge that needs one, and localised holes were up to 0.8 eV too deep; formation energies were 0.5 eV off for Schottky and Frenkel pairs, nearly all in halides, and a like calculation of neutral oxygen vacancies was 0.8 eV off; those tests had no larger supercell. All those tests but the oxygen vacancies' had VASP's energies for the supercells, and not our DFT code's. The cells weren't relaxed again in our DFT code, which would usually change the energies only slightly. A capture's relaxation and emission peak are more sensitive to that."}, "notes": ["Charges from 0 to −2 were calculated, in a supercell of 70 atoms whose images lie 9.7 Å apart. There, at one mean-value k-point, away from Γ, VASP relaxed 28 defect structures with PBEsol, and then, with r²SCAN, the best at each charge that the defect held. A relaxation stops, often at its first step in the second functional, once it is predicted to gain under 4 meV more in the first or 8 meV in the second, and that gain is counted. One that runs out of steps may have up to 50 meV left. The size correction (after Kumagai and Oba) uses a static permittivity of 20 to 47 by axis.", "The remaining notes are on the crystal's structure and ground state.", "In a wide-gap oxide of Ti, V, Nb, Ta, Mo or W, the gap in r²SCAN is typically 0 to 15% below the measured edge of absorption, by our tests."], "caution": "Some of these results are doubtful; see the notes after them.", "structure": {"cell": {"a": 12.82, "b": 4.867, "c": 5.534, "beta": 103.83}, "sites": [["Ta", "8f", 0.1403, 0.2463, 0.2653], ["O", "4e", 0, 0.1032, 0.25], ["O", "8f", 0.1103, 0.4452, 0.975], ["O", "8f", 0.2049, 0.0707, 0.6276]], "relaxed_in": "r²SCAN", "starting_structure": "a calculated one from the Open Quantum Materials Database"}, "values": {"host_band_gap_eV": 4.69, "stable_charges": [0, -1, -2], "further_charges_may_be_stable": true, "transition_levels": [{"charges": "0/-1", "above_valence_band_eV": null, "below_conduction_band_eV": null}, {"charges": "-1/-2", "above_valence_band_eV": 1.18, "below_conduction_band_eV": 3.51, "kind": "hole localised at the defect"}], "formation_energy_with_fermi_level_at_valence_band_top_eV": {"0": 5.2, "-1": 6.14, "-2": 7.32}, "formation_energy_with_fermi_level_in_mid_gap_eV": 2.63, "growth_for_these_energies": {"favours_the_defect": "most", "chemical_potentials_from_elements_at_0_K_eV": {"Gd": -8.93, "Ta": -8.07}, "in_equilibrium_with": ["O₂ gas at 1000 K and 1 bar", "solid GdTa₇O₁₉ from the Materials Project"]}, "unpaired_electrons_outside_4f_shells": {"0": 0, "-1": 1, "-2": 0}}, "ground_state": {"method": "r²SCAN", "program": "our DFT code", "energy_above_hull_meV_per_atom": 0, "magnetic_order": "none"}, "notes_on_the_results": {"notes": ["Aligned by the mean electrostatic potential, HSE06's valence-band top lies 0.72 eV below r²SCAN's, and its conduction-band bottom 0.33 eV above r²SCAN's, whose gap is 3.64 eV with the supercell's settings. These values leave out spin–orbit coupling, which narrows the ground state's gap by 0.04 eV. Unless it is said below, a deep level stays put while those edges move, so its depth changes by that edge's shift.", "The formation energies and levels are from single points in our DFT code with r²SCAN, at the same k-point, on the structures that VASP relaxed: the perfect cell's and the defect's at charges of 0 and −2. The elements' energies are our DFT code's too, as the chemical potentials are. The structures, the spins, the orbitals that decide which states count, the trapped hole's binding, the changes in the larger supercell and the relaxation that follows a capture are VASP's. So are r²SCAN's own gap and band edges above, and the energy by which the perfect crystal traps a carrier, which therefore compares only roughly with the energies here. In our DFT code, Gd's seven 4f electrons are in the valence, with their spins parallel to any others.", "With r²SCAN, VASP also relaxed the states that are stable or nearly so in a larger supercell, of 168 atoms whose images lie 12.8 Å apart, and corrected them likewise. That changed their energies by +0.04 eV at 0, −0.03 eV at −1 with the hole trapped and +0.04 eV at −2. The results include those changes, while the structures, the relaxation that follows a capture and any other state's energy are the first cell's. Counting from the valence-band top, the first cell alone gave (0/−1) at 1.01 eV; (−1/−2) at 1.11 eV.", "The level (0/−1) isn't settled, since if the localised hole comes out too deep, it comes out too near the valence band. The crossing (0/−2) doesn't depend on that, and lies 1.06 eV above the valence-band top. At the level (−1/−2) the hole is localised on a single O (one with 1 Gd and 1 Ta neighbours). Its energy is taken from the orbital that it empties, in the distorted cell with that orbital filled, since r²SCAN would spread it out, and moves with the valence-band top from r²SCAN to HSE06.", "At a charge of −2, it has 6 O at 2.12 to 2.38 Å, where Ta had 6 O at 1.84 to 2.15 Å. At a charge of 0, it has 6 O at 2.11 to 2.45 Å, where Ta had 6 O at 1.84 to 2.15 Å, and lies 0.4 Å off the site, and one O atom has moved 0.8 Å off its site, and two O have formed a bond of 1.50 Å. At a charge of −1 the defect has the localised hole. 70% of its orbital is on one O, with 14% in all on two more O nearby. The first O's bond to Ta, of 1.81 Å, lengthens by 0.18 Å, and its bond to Gd, of 2.12 Å, lengthens by 0.08 Å.", "No figures are given for its capture of an electron at a charge of −1, since the larger supercell changed the energies of the two charges, but the atoms' relaxation between them was calculated only in the smaller one.", "In VASP the 4f electrons of Gd are held in the core, so any band edge, level or trapping that they would bring is left out. No run was made at a positive charge, since the search stops where PBEsol shows no level of the defect's own for more holes, so such a state isn't ruled out.", "By this method a hole also traps itself in the perfect crystal, by 0.51 eV, so no more than the rest of its depth binds it to the defect.", "These numbers aren't settled, and are only for information. Counted from the valence-band top, the runs put the level (0/−1) at 0.94 eV.", "O₂ is taken as no richer than at 1000 K and 1 bar, and all else is at 0 K. With the Fermi level less than 1.03 eV below the conduction-band bottom its energy is below zero, so it would form until it had pushed the Fermi level back.", "The charge −1 is stable by only 0.12 eV, which is within this method's error, so it may not be stable at all. This Gd has no valence electron left to give once the defect's charge is −2, so at 0 the further holes are on the host's atoms. Only the nearest neighbours are listed, so longer bonds may be left out. In such a compound of Ta, HSE06's gap may be too wide as well as too narrow, and the levels' depths err with it. The edges' error also passes into the formation energies of charged states, and of those with a shallow or localised carrier.", "The functionals r²SCAN, HSE06 and DD-RSH-CAM agree that this defect can turn negative (an acceptor level), and that it is stable at a charge of 0, −1 and −2. A level counts here however deep it is, and needn't dope the crystal. Further charges may be stable in each. Of the levels that can be compared, (−1/−2) differs most: r²SCAN, HSE06 and DD-RSH-CAM put it 25%, 25% and 37% of the way up their gaps, and differ by 12% of the gap. Levels that aren't settled in r²SCAN are left out of this comparison, and the functionals may differ more on those. These results aren't independent: each hybrid starts from r²SCAN's structures and spins and tries no other charge, and r²SCAN takes HSE06's band edges. The programs differ too, since r²SCAN's energies are our DFT code's and a hybrid's are VASP's, which can account for part of any disagreement. In r²SCAN, the two programs put this defect's levels up to 0.03 eV apart, or 0.5% of the gap."]}, "run_times": {"this_property": ["Our DFT code, r²SCAN single point, 4 runs: from 4 s (14 atoms, 60 k-points) to 3.4 min (70 atoms, 1 k-point, spin-polarised) on 4 vCPUs, summing to 5.7 min.", "Our DFT code, HSE06 single point with band energies (14 atoms, 36 k-points, bands at 7 k-points): 61 s on 16 vCPUs (AMD EPYC).", "Our DFT code, r²SCAN single point with band energies (14 atoms, 120 k-points, bands at 4 k-points): 8 s on 4 vCPUs (AMD EPYC).", "Our DFT code, r²SCAN DFPT Γ-point phonons, permittivity and Born charges with their ground state (14 atoms, 60 k-points, further k-points of its own for the field's response): 23 s on 16 vCPUs (AMD EPYC).", "pydefect, finite-size charge corrections, 17 runs: 1 to 4 s each on 4 vCPUs (AMD EPYC), summing to 45 s.", "Its runs, timed or not, include those on the perfect crystal, and any on an element, but not those behind its hull of competing phases."]}}